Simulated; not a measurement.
{"material": "amorphous SiO₂/largely crystalline HfO₂ with an oxide layer of 50% B and 50% Sc", "family": "dipole layers between amorphous silica and largely crystalline hafnia", "design": {"dopant": "B", "codopant": "Sc", "share": 50}, "added_cations_1e14_per_cm2": {"B": 3.63, "Sc": 3.63}, "method": "Learned potentials made this structure. NEP89 quenched the two films, and PET-MAD relaxed them, and then, with every mass set to 25 u, melted the middle of the stack at 5000 K, held it at 3200 K for 4.5 ps, cooled it to 1400 K in 9 ps and then to 100 K, and relaxed it. r²SCAN at 500 eV (PAW, Γ point, dipole correction) then relaxed it for up to 12 steps, towards 0.12 eV/Å. Atoms tagged 0 stayed where the potentials put them, and those tagged 2 moved as one body. The undoped stacks' and crystalline oxides' values were calculated beforehand in the DFT code, with the same PAW files. A threshold shift is the vacuum step of a blank, which is the same stack with a layer of HfO₂, less this stack's.", "check_against_measurements": "This method missed its check: for six elements, differences between mean shifts were 0.32 V off, where 0.25 was allowed and predicting no change gives 0.44. That supports a large change's direction, and not its size. The other quantities are unchecked. No measured shift was compared for B. Measured with Sc alone, in other stacks: −0.05 V for a whole film of its oxide, with fixed charge taken out (Adachi et al., ECS Transactions 11(4), 157, 2007).", "limits": "There is no silicon channel, gate metal or fixed charge, and the layer was put at the interface by hand. The potentials have no explicit long-range electrostatics. PET-MAD's energies favour large dipoles more than r²SCAN's do, so it probably exaggerates differences between layers. The slab's free faces can set its gap. The melt's height is fixed by an assumed volume for each oxide, which the added thickness mostly repeats.", "note": "This is one small glass. Its step scatters from glass to glass by 0.6 to 1.2 V, depending on the layer, so only the mean of many is a prediction. A state's shares are as the DFT code divides it among the atoms, and another division would give other shares.", "zero_of_the_shifts": "The blank only adds HfO₂ to HfO₂, which should shift nothing, yet its vacuum step lies 0.26 ± 0.05 V from that of the stack with no layer, for an unknown cause. So the zero of these shifts is unsure by about that much, and those from the blank were mostly more negative than the measured ones. This layer's mean shift is negative from the blank and positive from the stack with no layer, so the calculation doesn't show which way it moves a threshold.", "threshold_shift_of_all_cells_V": {"mean": -0.208, "standard_error": 0.075, "cells": 126, "mean_from_the_stack_with_no_layer": 0.061}, "r2SCAN": {"vacuum_step_hafnia_less_silica_eV": -1.853, "slab_gap_eV": 4.11, "highest_filled_state_shares": {"Si": 0.01, "O": 0.93, "Hf": 0.0, "B": 0.02, "Sc": 0.04}, "lowest_empty_state_shares": {"Si": 0.0, "O": 0.35, "Hf": 0.36, "B": 0.0, "Sc": 0.28}, "threshold_shift_V": 0.237, "largest_force_left_eV_per_angstrom": 0.11, "dopants": {"B": {"effective_coordination_number": 3.16, "oxygen_bond_angstrom": 1.399, "share_of_its_oxygens_on_Si": 0.09, "share_of_its_oxygens_on_Hf": 0.73}, "Sc": {"effective_coordination_number": 4.58, "oxygen_bond_angstrom": 2.059, "share_of_its_oxygens_on_Si": 0.21, "share_of_its_oxygens_on_Hf": 0.68}}, "Si_O_Si_bridges": 44, "oxygens_on_one_Si": 8, "O_O_bonds": 0}, "structure_from_the_learned_potentials": {"cell_angstrom": [10.5, 10.5, 29.0], "elements": "Si O Si O O O O O O Si O O O O Si Si O Si O Si O O O O Si O Si Si O O Si O O Si Si Si O O O Si O Si O O O Si Si Si Si O O O O O O O O O O O Si Si O O Si O O Si O O O O Hf O O O O O O O O O O O Hf Hf Hf O Hf O O O O O Hf Hf O O Hf O Hf O O O Hf O O O O Hf Hf O O Hf O O O O Hf Hf O O Hf Hf O O Hf O O Hf O O O Hf Hf O O O Hf O Hf O Hf O O B O B O Sc B Sc Sc O Sc O O O O O O O B O", "tags": "11101010110010101110000110000110000010011010110111100110111000100001110011112122211211121222111221212222121122212221211121121112211112211221222211111111111111111111", "positions_angstrom": [[6.256, 9.771, 10.959], [7.713, 2.79, 14.775], [1.458, 8.532, 11.017], [9.895, 1.526, 6.407], [6.464, 2.582, 12.54], [2.95, 8.216, 5.685], [0.652, 0.605, 19.712], [3.954, 6.67, 9.11], [9.147, 2.571, 12.476], [10.009, 1.238, 12.241], [7.539, 0.433, 5.639], [5.524, 9.154, 5.61], [1.638, 4.65, 12.219], [8.316, 4.594, 8.051], [6.866, 7.959, 13.262], [4.426, 3.384, 8.933], [2.102, 2.349, 10.55], [7.245, 4.29, 9.241], [10.36, 1.07, 10.641], [0.412, 2.685, 6.95], [1.203, 8.597, 7.596], [1.874, 0.763, 8.575], [1.94, 2.366, 6.534], [7.433, 5.457, 10.352], [8.295, 5.76, 11.7], [10.326, 4.081, 6.385], [7.068, 9.426, 6.08], [8.041, 10.284, 8.68], [0.317, 2.795, 8.579], [5.395, 8.642, 10.209], [1.626, 10.468, 13.571], [9.375, 7.399, 7.631], [2.1, 6.208, 7.179], [9.219, 7.242, 6.013], [4.06, 9.236, 6.34], [2.875, 1.327, 7.385], [9.241, 0.045, 13.055], [3.12, 4.274, 8.605], [8.546, 5.795, 5.688], [7.827, 3.172, 13.232], [6.371, 9.298, 12.49], [1.636, 7.568, 6.407], [7.593, 8.484, 14.645], [5.764, 4.244, 8.58], [7.26, 2.88, 10.095], [6.036, 2.312, 11.024], [8.265, 1.59, 6.516], [4.097, 8.267, 9.346], [0.973, 5.757, 11.299], [4.66, 3.085, 10.551], [7.692, 9.962, 10.21], [0.289, 7.352, 5.48], [3.415, 0.221, 6.341], [9.854, 5.665, 11.325], [2.793, 8.784, 10.137], [9.588, 9.929, 8.344], [4.956, 1.097, 15.308], [5.621, 0.752, 10.863], [4.692, 8.595, 16.17], [7.849, 1.303, 8.094], [10.303, 8.498, 8.394], [2.657, 5.803, 8.654], [1.443, 5.818, 9.725], [7.112, 9.356, 7.712], [8.732, 4.411, 6.507], [4.313, 8.902, 7.891], [8.168, 8.371, 5.479], [1.002, 1.719, 9.613], [1.458, 9.679, 12.157], [0.19, 8.378, 9.984], [4.19, 2.051, 8.03], [7.878, 3.098, 6.014], [7.807, 10.014, 18.148], [5.785, 6.998, 13.958], [0.868, 3.246, 19.571], [7.988, 5.93, 16.198], [0.82, 4.319, 23.52], [4.411, 3.344, 19.391], [4.321, 4.32, 23.52], [0.821, 9.568, 23.521], [9.573, 1.91, 21.511], [6.256, 3.377, 17.497], [8.339, 0.254, 16.288], [7.821, 9.567, 23.52], [6.161, 7.455, 19.41], [4.23, 4.892, 18.034], [9.24, 9.672, 14.854], [4.322, 9.568, 23.52], [7.768, 4.741, 18.155], [6.072, 9.885, 21.701], [6.07, 1.912, 21.511], [9.572, 9.885, 21.7], [7.825, 8.628, 19.791], [4.219, 6.052, 19.779], [6.18, 7.129, 15.955], [2.57, 8.418, 23.091], [4.318, 7.128, 23.458], [2.523, 3.753, 17.752], [9.572, 3.168, 23.093], [0.988, 1.455, 13.058], [4.322, 5.753, 21.99], [7.824, 4.319, 23.521], [7.824, 7.126, 23.461], [4.323, 1.878, 23.468], [2.665, 7.575, 19.403], [2.571, 4.637, 21.702], [6.11, 0.669, 17.841], [3.139, 0.11, 14.107], [9.572, 4.632, 21.698], [6.072, 3.168, 23.094], [9.572, 8.417, 23.092], [7.896, 6.054, 19.826], [0.822, 7.126, 23.465], [4.323, 0.506, 21.995], [2.566, 7.164, 21.507], [2.503, 6.226, 17.838], [0.822, 1.877, 23.466], [9.529, 3.75, 17.884], [3.073, 7.465, 16.211], [9.555, 7.561, 19.516], [2.573, 1.915, 21.512], [2.512, 8.718, 17.686], [0.794, 4.755, 18.188], [2.572, 3.17, 23.095], [0.773, 6.07, 19.8], [4.477, 8.581, 19.316], [2.678, 2.169, 19.249], [6.073, 4.636, 21.702], [6.072, 7.161, 21.509], [6.042, 2.096, 19.365], [9.842, 9.502, 18.401], [1.636, 7.13, 14.89], [0.713, 9.886, 14.76], [7.823, 0.503, 21.993], [0.821, 5.755, 21.991], [4.355, 0.826, 19.862], [7.917, 0.843, 19.724], [7.822, 1.876, 23.463], [0.823, 0.505, 21.994], [9.834, 7.611, 15.638], [7.824, 5.752, 21.991], [9.575, 7.161, 21.509], [6.072, 8.418, 23.091], [2.573, 9.889, 21.703], [0.887, 8.694, 19.847], [9.303, 6.37, 16.414], [1.46, 7.186, 11.892], [0.459, 6.788, 15.385], [7.906, 4.757, 12.91], [9.499, 2.401, 19.543], [0.37, 9.852, 19.263], [4.146, 10.102, 17.793], [2.5, 2.95, 12.305], [7.909, 7.239, 12.245], [6.582, 1.835, 16.037], [7.674, 3.38, 19.666], [6.862, 8.354, 17.549], [9.54, 6.442, 17.86], [4.431, 5.937, 16.166], [0.058, 5.581, 15.971], [3.732, 2.369, 13.7], [2.816, 0.986, 17.749], [3.971, 1.232, 14.372], [6.069, 5.994, 17.991]]}, "structure_after_r2SCAN": {"cell_angstrom": [10.5, 10.5, 29.0], "elements": "Si O Si O O O O O O Si O O O O Si Si O Si O Si O O O O Si O Si Si O O Si O O Si Si Si O O O Si O Si O O O Si Si Si Si O O O O O O O O O O O Si Si O O Si O O Si O O O O Hf O O O O O O O O O O O Hf Hf Hf O Hf O O O O O Hf Hf O O Hf O Hf O O O Hf O O O O Hf Hf O O Hf O O O O Hf Hf O O Hf Hf O O Hf O O Hf O O O Hf Hf O O O Hf O Hf O Hf O O B O B O Sc B Sc Sc O Sc O O O O O O O B O", "tags": "11101010110010101110000110000110000010011010110111100110111000100001110011112122211211121222111221212222121122212221211121121112211112211221222211111111111111111111", "positions_angstrom": [[6.246, 9.821, 10.926], [7.932, 2.933, 14.681], [1.453, 8.54, 11.004], [9.895, 1.526, 6.407], [6.604, 2.577, 12.524], [2.95, 8.216, 5.685], [0.933, 0.887, 19.444], [3.954, 6.67, 9.11], [9.301, 2.713, 12.381], [10.146, 1.362, 12.187], [7.539, 0.433, 5.639], [5.524, 9.154, 5.61], [1.745, 4.671, 12.181], [8.316, 4.594, 8.051], [7.026, 8.029, 13.112], [4.426, 3.384, 8.933], [2.16, 2.4, 10.497], [7.246, 4.319, 9.224], [10.424, 1.092, 10.606], [0.412, 2.685, 6.95], [1.203, 8.597, 7.596], [1.874, 0.763, 8.575], [1.94, 2.366, 6.534], [7.44, 5.522, 10.289], [8.354, 5.827, 11.596], [10.326, 4.081, 6.385], [7.068, 9.426, 6.08], [8.041, 10.284, 8.68], [0.317, 2.795, 8.579], [5.378, 8.676, 10.215], [1.746, 10.562, 13.487], [9.375, 7.399, 7.631], [2.1, 6.208, 7.179], [9.219, 7.242, 6.013], [4.06, 9.236, 6.34], [2.875, 1.327, 7.385], [9.352, 0.176, 12.975], [3.12, 4.274, 8.605], [8.546, 5.795, 5.688], [7.968, 3.276, 13.132], [6.421, 9.375, 12.454], [1.636, 7.568, 6.407], [7.779, 8.553, 14.481], [5.764, 4.244, 8.58], [7.285, 2.918, 10.085], [6.085, 2.345, 11.028], [8.265, 1.59, 6.516], [4.093, 8.268, 9.34], [1.01, 5.754, 11.282], [4.686, 3.13, 10.584], [7.69, 9.995, 10.207], [0.289, 7.352, 5.48], [3.415, 0.221, 6.341], [9.901, 5.604, 11.261], [2.784, 8.773, 10.122], [9.588, 9.929, 8.344], [5.02, 1.09, 15.333], [5.615, 0.806, 10.847], [5.01, 8.719, 15.881], [7.849, 1.303, 8.094], [10.303, 8.498, 8.394], [2.657, 5.803, 8.654], [1.452, 5.842, 9.713], [7.112, 9.356, 7.712], [8.732, 4.411, 6.507], [4.313, 8.902, 7.891], [8.168, 8.371, 5.479], [1.043, 1.748, 9.592], [1.499, 9.7, 12.135], [0.18, 8.388, 9.985], [4.19, 2.051, 8.03], [7.878, 3.098, 6.014], [8.06, 10.223, 17.965], [6.007, 7.006, 13.794], [1.161, 3.53, 19.349], [8.308, 6.076, 16.009], [1.129, 4.627, 23.26], [4.721, 3.626, 19.116], [4.63, 4.628, 23.26], [1.13, 9.876, 23.26], [9.882, 2.218, 21.251], [6.622, 3.479, 17.261], [8.502, 0.421, 16.073], [8.13, 9.875, 23.26], [6.454, 7.679, 19.139], [4.443, 5.17, 17.81], [9.409, 9.777, 14.724], [4.631, 9.876, 23.26], [8.032, 4.905, 17.91], [6.381, 10.193, 21.44], [6.378, 2.22, 21.251], [9.881, 10.193, 21.44], [8.11, 8.872, 19.574], [4.521, 6.367, 19.535], [6.467, 7.239, 15.76], [2.879, 8.726, 22.831], [4.627, 7.436, 23.198], [2.785, 4.008, 17.514], [9.881, 3.476, 22.833], [1.143, 1.546, 12.96], [4.631, 6.061, 21.73], [8.132, 4.627, 23.261], [8.133, 7.434, 23.201], [4.632, 2.186, 23.207], [3.002, 7.916, 19.124], [2.88, 4.945, 21.442], [6.358, 0.832, 17.653], [3.277, 0.14, 13.996], [9.881, 4.94, 21.438], [6.381, 3.476, 22.834], [9.881, 8.725, 22.832], [8.222, 6.315, 19.532], [1.13, 7.434, 23.204], [4.632, 0.814, 21.735], [2.874, 7.472, 21.247], [2.772, 6.504, 17.615], [1.131, 2.185, 23.206], [9.825, 4.0, 17.653], [3.354, 7.653, 15.922], [9.861, 7.806, 19.241], [2.882, 2.223, 21.252], [2.814, 8.972, 17.343], [1.072, 5.026, 17.96], [2.88, 3.478, 22.835], [1.045, 6.344, 19.567], [4.811, 8.865, 18.958], [2.979, 2.435, 19.001], [6.382, 4.944, 21.442], [6.381, 7.469, 21.248], [6.322, 2.331, 19.126], [10.112, 9.778, 18.15], [1.911, 7.316, 14.618], [0.86, 10.075, 14.732], [8.132, 0.811, 21.733], [1.13, 6.063, 21.731], [4.643, 1.152, 19.653], [8.209, 1.105, 19.48], [8.13, 2.184, 23.202], [1.132, 0.813, 21.734], [10.088, 7.736, 15.307], [8.133, 6.06, 21.731], [9.884, 7.469, 21.249], [6.38, 8.726, 22.83], [2.882, 10.197, 21.443], [1.212, 8.984, 19.546], [9.625, 6.535, 16.156], [1.424, 7.2, 11.889], [0.733, 6.935, 15.079], [7.923, 4.855, 12.812], [9.813, 2.654, 19.284], [0.659, 10.133, 18.989], [4.419, 10.376, 17.268], [2.75, 3.043, 12.176], [8.062, 7.353, 12.066], [6.78, 1.925, 15.849], [7.975, 3.625, 19.459], [7.204, 8.512, 17.313], [9.952, 6.72, 17.569], [4.668, 6.09, 15.947], [0.36, 5.737, 15.688], [3.918, 2.39, 13.636], [3.083, 1.243, 17.515], [4.095, 1.254, 14.318], [6.341, 6.156, 17.75]]}, "run_times": ["melt and quench of 2 cells with the learned potential PET-MAD, 64 runs (164 atoms): 2,344 to 6,112 s each on 4 vCPUs (AMD EPYC, Intel Xeon).", "r²SCAN relaxation, 128 runs (164 atoms): 100 to 1,274 s each on 16 vCPUs (AMD EPYC, Intel Xeon).", "HSE06 single point, 4 runs (164 atoms): 484 to 896 s each on 16 vCPUs (AMD EPYC, Intel Xeon)."]}